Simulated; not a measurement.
{"formula": "Sn3Bi", "space_group": "P4/mmm", "property": "plasma frequency and Fermi velocity", "method": {"name": "r²SCAN+rVV10", "program": "The DFT code and BoltzTraP2 26.3.1", "known_error": "In our tests on 28 metals, its plasma frequencies missed the measured ones by 13% in the median and were mostly too high, most of all in the magnets Fe and FeSn, at 1.7 and 2.6 times the measured."}, "notes": ["BoltzTraP2 interpolated the bands from 2696 irreducible k-points. The sums over the Fermi surface are at 300 K, without spin–orbit coupling. The plasma frequency is Drude's, unscreened. All electrons are taken to have one mean free path λ, which isn't calculated. Correlations that make electrons heavier are left out."], "values": {"plasma_frequency_eV": 9.3, "rms_fermi_velocity_1e5_m_per_s": 13.6, "resistivity_times_mean_free_path_1e-16_ohm_m2": 8.08, "lowest_plasma_frequency_eV": 8.72, "highest_plasma_frequency_eV": 9.57, "resistivity_times_mean_free_path_along_best_axis_1e-16_ohm_m2": 7.66, "resistivity_times_mean_free_path_along_worst_axis_1e-16_ohm_m2": 9.07}, "structure": {"cell": {"a": 4.373, "c": 6.183}, "sites": [["Sn", "1a", 0, 0, 0], ["Sn", "1b", 0, 0, 0.5], ["Sn", "1c", 0.5, 0.5, 0], ["Bi", "1d", 0.5, 0.5, 0.5]], "relaxed_in": "r²SCAN+rVV10", "starting_structure": "a calculated one from the Alexandria database"}, "ground_state": {"method": "r²SCAN+rVV10", "program": "dft", "energy_above_hull_meV_per_atom": 95, "magnetic_order": "none"}, "notes_on_the_results": {"notes": ["The plasma frequency is 9.57 eV in the ab plane and 8.72 along c, with a root mean square of 9.30. On their own k-mesh, these sums have 0.53 states per eV and atom at the Fermi level.", "The resistivity times λ is 7.66 × 10⁻¹⁶ Ω m² in the ab plane and 9.07 along c, with a harmonic mean of 8.08."]}, "run_times": {"this_property": ["r²SCAN+rVV10 single point with band energies, 2 runs (4 atoms, 392 k-points): 12 s (bands at 75 k-points) and 13 s (bands at 168 k-points) on 4 vCPUs (Intel Xeon).", "r²SCAN+rVV10 single point with band energies, 7 runs (4 atoms, 392 k-points): from 6 s (bands at 320 k-points) to 36 s (bands at 2,696 k-points) on 16 vCPUs (Intel Xeon), summing to 81 s.", "BoltzTraP2, band interpolation and Boltzmann transport, 5 runs (4 atoms): from 11 s (6 bands, 168 irreducible k-points) to 83 s (6 bands, 2,696 irreducible k-points) on 4 vCPUs (AMD EPYC), summing to 2.5 min.", "Together these used 33 vCPU-minutes."]}}